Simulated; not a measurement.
{"stack_from_the_bottom_up": "C54 TiSi2(001) | about 7.5 N atoms per nm² | Mo(110)", "subject": "The electrical resistance and the adhesion of a join that holds foreign atoms, such as an etch, a precursor or the air leaves, as at the floor of a via in a chip's wiring.", "series": ["C54 TiSi2(001) | about 7.5 N atoms per nm² | another conductor (what changes is that conductor, and with it the match of the lattices)", "Mo(110) | about 7.5 N atoms per nm² | another conductor (what changes is that conductor, and with it the match of the lattices)", "About 7.5 foreign atoms per nm² between C54 TiSi2(001) and Mo(110) (what changes is their element)"], "method": {"structure": "Plane-wave PAW r²SCAN in our DFT code, at 0 K, with a smooth cutoff centred on 510 eV and no spin–orbit coupling. The slab has 119 atoms and 78 Å², with vacuum beyond it and a dipole correction. Its crystals share one plane lattice, at which each bulk was relaxed along the normal. Each lead's outer planes keep that bulk's spacing, and the upper ones move as one block. The rest was relaxed with 12 k-points in the plane and 0.2 eV of Gaussian smearing, without spin.", "search": "The learned potentials PET-MAD-XS and PET-MAD proposed forms, in 2,655 relaxations and short anneals. Those varied each crystal's translation and twin, the foreign atoms' places, those of a compound's unlike atoms, and the number of each lead's atoms at its face (by whole formula units), which come from or go to its bulk. The first, independent searches ended 0.02, 0.19, 0.30 and 0.35 J/m² over PET-MAD's lowest, and others went on from their forms, so a lower one may well exist. r²SCAN relaxed 13 forms, and the lowest that kept both leads' crystals whole is given. The faces, their orientation and the repeat were chosen, and the foreign atoms were kept at the join and from forming a gas's molecules, so their loss wasn't tried.", "resistance": "Landauer transmission at zero bias between two semi-infinite perfect crystals, from plane-wave PAW DFT in our DFT code, in r²SCAN, PBEsol and LAK (the meta-GGA of Lebeda, Aschebrock and Kümmel), all on one structure. The junction's potential comes from a slab of 234 atoms, with about 15 Å or more of each crystal, k-points that span 38 Å or more, a Gaussian smearing of 0.1 eV and no search for lower electronic states. Each crystal's potential comes from a bulk run of its own. The plane waves fade out smoothly around 510 eV in r²SCAN, 480 eV in PBEsol and 570 eV in LAK. The conductance per area, G, is averaged over the electrons' energies at 300 K, with the atoms at rest, and is summed over 62 inequivalent k-points in r²SCAN, on a fixed mesh of 12×10. With G₁ and G₂ the perfect crystals' ballistic conductances, the specific resistance is 1/G − (1/G₁ + 1/G₂)/2, a formula that takes the arriving electrons' directions to be randomised. 1 fΩ m² is 10⁻¹⁵ Ω m².", "adhesion": "The work of separation is the least that was found for a cut at the join, with the foreign atoms free to take any place on either face, so a fast crack may need more. The leads' atoms only relax after each such move, though that can rebuild a face. None comes from or goes to the bulk on parting, so the faces keep any vacancies of the join. The potentials relaxed 1,541 partings, and r²SCAN their best 6. Those came from two independent searches, whose works differed by 0.22 J/m² (7.8%). They tried other places for the foreign atoms only in cuts that ran among them or within about a plane of the nearest, though then from any depth, and only relaxed the other cuts. Each half keeps the stack's plane lattice, and was shaken and relaxed by r²SCAN, with no other search for reconstructions. The energies are single points with 24 k-points and 0.15 eV of smearing, extrapolated to none, each with a search for lower electronic states, which tries other magnetic orders in r²SCAN only. PBEsol and RPBE use r²SCAN's structures, scaled evenly to their own mean volume of the two leads."}, "checks_and_errors": {"resistance": "This method missed its lab check. On sharp joins of 27 pairs of elemental metals, the main method differed from the resistances measured in cold, mostly sputtered multilayers by a factor of 1.8 on average, with 16 too high, and several off by over threefold. A magnet counted by a quarter of the sum of its two spins' resistances. Without the 4 pairs that mix most in those samples the mean factor was 1.6. Where two pairs' measurements differ by over 75%, it ordered them rightly 83% of the time. Through a layer of h-BN it was many orders of magnitude under the one measurement, whose transferred sheet may not have been in clean contact. We found no usable measurement for a conducting liner, a residue or a compound's join. As a second code, SIESTA with TBtrans repeated 88 of our smaller junctions in PBEsol, on the same structures and by the same formula. Of those, 53 had a liner or residue, and 81 were drawn at random. It gave no result on 2 more. It hadn't finished 2 more. Our DFT code's whole resistance differed from SIESTA's by a median 1.9%, and by at most 17%.", "adhesion": "Works of adhesion missed our lab check, on 12 similar pairs, nearly all with Cu. Clean cells at 0 K differed from the measurements, most of which were made hot, by 99% of their size on average (10 too high).", "our_tests_of_these_stacks": "In 12 stacks, longer leads with refined k-points moved the resistance by under 4%, but by 9% through graphene. In eight, denser k-points moved the work by under 1%. The structure is far less sure. Nearly tied forms have differed twofold in resistance. In ten such joins a repeat of 1.6 to 2 times the area, with nearly the same amount, changed the resistance by a median 11% and by up to 33%. It changed the work by a median 11% and by up to 43%, except that the weakest join's doubled. Those changes include any misses of the searches. In 12 drawn at random, a search of twice the effort from another seed ended over 0.01 J/m² lower twice and higher twice, by up to 0.09 J/m² (about 4% of a typical work). ", "limits": "A join with foreign atoms is in the lowest form that was found with the conductors' faces free to rearrange, and not as a process would leave it. Leads of one conductor are aligned or twinned, so their clean join has no ordinary grain boundary and little or no resistance, whereas two conductors' has its own. The repeat is too small for wide islands. Semilocal functionals can make an oxide or a halide conduct too well."}, "layers_in_r²SCAN": {"lower TiSi2": {"crystal": "C54", "axes_of_its_indices_A": [4.8, 8.2, 8.5], "surface_cells": 4, "principal_strains_in_the_plane_percent": [1.0, -1.9], "strain_along_the_normal_percent": 0.0}, "N": {"atoms": {"N": 6}, "atoms_per_nm2": 7.7, "range_of_their_heights_A": 1.31}, "upper Mo": {"crystal": "bcc", "surface_cells": 11, "principal_strains_in_the_plane_percent": [2.0, -1.0], "strain_along_the_normal_percent": -0.5, "least_angle_between_its_closest_rows_and_those_of_the_crystal_below_deg": 13}, "atoms_added_to_the_lower_and_the_upper_lead's_perfect_face": [0, -2]}, "resistance": {"by_method": {"r²SCAN": {"specific_resistance_fOhm_m2": 1.96, "conductance_per_fOhm_m2": 0.3003, "perfect_crystal's_ballistic_conductance_per_fOhm_m2": {"lower TiSi2": 0.532, "upper Mo": 1.15}, "percent_of_channels_reflected": {"lower TiSi2": 43.6, "upper Mo": 73.9}, "percent_that_must_reflect_for_want_of_a_channel_at_the_same_wavevector_of_this_cell": {"lower TiSi2": 0.0, "upper Mo": 54.0}, "change_in_the_resistance_on_every_other_k_point_percent": 1.3}, "PBEsol": {"specific_resistance_fOhm_m2": 1.93, "conductance_per_fOhm_m2": 0.3041, "perfect_crystal's_ballistic_conductance_per_fOhm_m2": {"lower TiSi2": 0.531, "upper Mo": 1.19}, "percent_of_channels_reflected": {"lower TiSi2": 42.7, "upper Mo": 74.4}, "percent_that_must_reflect_for_want_of_a_channel_at_the_same_wavevector_of_this_cell": {"lower TiSi2": 0.0, "upper Mo": 55.0}, "change_in_the_resistance_on_every_other_k_point_percent": 2.0}, "LAK": {"specific_resistance_fOhm_m2": 1.98, "conductance_per_fOhm_m2": 0.2963, "perfect_crystal's_ballistic_conductance_per_fOhm_m2": {"lower TiSi2": 0.534, "upper Mo": 1.1}, "percent_of_channels_reflected": {"lower TiSi2": 44.5, "upper Mo": 73.0}, "percent_that_must_reflect_for_want_of_a_channel_at_the_same_wavevector_of_this_cell": {"lower TiSi2": 0.0, "upper Mo": 51.0}, "change_in_the_resistance_on_every_other_k_point_percent": 2.0}}, "range_across_methods_as_percent_of_their_mean": 3.0, "what_it_adds_to_a_via_of_10_by_10_nm_in_r²SCAN_ohm": 19.6}, "adhesion": {"the weakest cut": {"work_of_separation_J_m2": {"r²SCAN": 2.8, "PBEsol": 3.25, "RPBE": 2.22}, "N_atoms_on_each_half": {"lower": 1, "upper": 5}, "outer_layers_of_each_relaxed_half_ending_at_its_face": {"lower": "8 Si + 4 Ti / 7 Si + 4 Ti + 1 N", "upper": "11 Mo / 9 Mo + 2 N + 1 Si / 3 N"}, "work_functions_of_the_parted_faces_in_r²SCAN_eV": {"lower half": 3.85, "upper half": 4.74}}}, "other_low_forms": [{"r²SCAN_energy_over_the_given_form_J_m2": 0.038, "r²SCAN_specific_resistance_fOhm_m2": 1.91}, {"r²SCAN_energy_over_the_given_form_J_m2": 0.04, "r²SCAN_specific_resistance_fOhm_m2": 2.05}], "with_copper_for_comparison": {"Cu(111) | about 7.5 N atoms per nm² | Cu(111)": {"specific_resistance_fOhm_m2": {"r²SCAN": 1.45, "PBEsol": 1.42, "LAK": 1.49}, "work_of_separation_J_m2": {"r²SCAN": 2.31, "PBEsol": 2.48, "RPBE": 1.54}, "notes": ["On parting, 9 Cu of the leads moved by over 1 Å (up to 2.1), and the work includes whatever that rebuilding gains."]}}, "bonds_and_charges_in_r²SCAN": {"N": {"its_atoms": {"N": {"atoms": 6, "mean_bader_charge_e": -1.49}}, "their_neighbours": {"N-N": {"shortest_A": 2.62}, "N-Si": {"shortest_A": 2.96}, "N-Ti": {"shortest_A": 2.1, "within_2.59_A": {"for_each_atom": 0.7, "mean_A": 2.17}}, "N-Mo": {"shortest_A": 1.95, "within_2.59_A": {"for_each_atom": 5.0, "mean_A": 2.14}}}, "the_leads'_atoms_within_its_range_of_heights": {"Mo": {"atoms": 7, "mean_bader_charge_e": 0.61}}, "the_leads'_atoms_that_it_touches_beyond_that_range": {"Ti": {"atoms": 4, "mean_bader_charge_e": 1.34}, "Mo": {"atoms": 10, "mean_bader_charge_e": 0.39}}}, "the leads' deeper relaxed planes": {"lower TiSi2": {"Si": {"atoms": 16, "mean_bader_charge_e": -0.61}, "Ti": {"atoms": 8, "mean_bader_charge_e": 1.24}}, "upper Mo": {"Mo": {"atoms": 14, "mean_bader_charge_e": 0.01}}}, "net_bader_charge_e_per_nm2": {"N": -11.4}}, "notes": ["From the bottom up, the repeat's layers of atoms around the N are 8 Si + 4 Ti / 8 Si + 4 Ti / 9 Mo + 4 N / 2 N / 11 Mo / 11 Mo, with 2.2, 2.1, 1.0, 1.4 and 2.2 Å between their mean heights. The plane there that the fewest bonds between the leads' atoms cross has 65% as many as in the lower crystal, counting a bond as fading from 2.8 to 3.12 Å.", "On parting, 2 Mo + 1 Si of the leads moved by over 1 Å (up to 3.7), and the work includes whatever that rebuilding gains."], "structure": {"about": "The relaxed slab. Its first 24 atoms and its next 22 are perfect crystal, which the lower and the upper lead continue.", "cell_A": [[8.2254, 0.0, 0.0], [0.3277, 9.4739, 0.0], [0.0, 0.0, 36.0]], "atoms_A": [["Si", 5.824, 9.444, 8.63], ["Si", 1.466, 2.339, 8.63], ["Si", 5.66, 4.707, 8.63], ["Si", 1.63, 7.076, 8.63], ["Si", 2.729, 0.03, 8.63], ["Si", 6.923, 2.398, 8.63], ["Si", 2.893, 4.767, 8.63], ["Si", 7.087, 7.135, 8.63], ["Ti", 4.195, 2.368, 8.623], ["Ti", 0.164, 4.737, 8.623], ["Ti", 4.358, 7.105, 8.623], ["Ti", 0.0, 0.0, 8.623], ["Si", 5.072, 8.319, 6.5], ["Si", 0.713, 1.214, 6.5], ["Si", 4.908, 3.582, 6.5], ["Si", 0.877, 5.951, 6.5], ["Si", 3.481, 1.155, 6.5], ["Si", 7.676, 3.523, 6.5], ["Si", 3.645, 5.892, 6.5], ["Si", 7.84, 8.26, 6.5], ["Ti", 6.21, 1.184, 6.507], ["Ti", 2.179, 3.553, 6.507], ["Ti", 6.374, 5.921, 6.507], ["Ti", 2.343, 8.29, 6.507], ["Mo", 2.054, 5.021, 23.975], ["Mo", 2.891, 7.605, 23.975], ["Mo", 3.401, 0.715, 23.975], ["Mo", 4.238, 3.298, 23.975], ["Mo", 5.075, 5.882, 23.975], ["Mo", 5.912, 8.466, 23.975], ["Mo", 6.422, 1.576, 23.975], ["Mo", 7.259, 4.16, 23.975], ["Mo", 8.096, 6.743, 23.975], ["Mo", 0.708, 9.327, 23.975], ["Mo", 1.217, 2.437, 23.975], ["Mo", 0.544, 4.59, 26.192], ["Mo", 1.381, 7.174, 26.192], ["Mo", 1.89, 0.284, 26.192], ["Mo", 2.728, 2.868, 26.192], ["Mo", 3.565, 5.452, 26.192], ["Mo", 4.402, 8.035, 26.192], ["Mo", 4.911, 1.145, 26.192], ["Mo", 5.748, 3.729, 26.192], ["Mo", 6.585, 6.313, 26.192], ["Mo", 7.423, 8.897, 26.192], ["Mo", 7.932, 2.007, 26.192], ["Si", 0.933, 5.882, 15.061], ["Si", 5.221, 8.46, 14.977], ["Si", 0.697, 0.995, 14.98], ["Si", 4.758, 3.657, 15.079], ["Si", 7.855, 8.351, 15.066], ["Si", 3.427, 1.039, 14.963], ["Si", 7.655, 3.671, 15.126], ["Si", 3.579, 5.873, 15.031], ["Ti", 2.387, 8.243, 15.028], ["Ti", 6.198, 1.377, 15.077], ["Ti", 2.105, 3.372, 15.217], ["Ti", 6.35, 5.966, 15.351], ["Si", 3.767, 8.258, 12.857], ["Si", 7.59, 1.153, 12.883], ["Si", 3.504, 3.519, 12.947], ["Si", 7.756, 5.879, 12.995], ["Si", 0.949, 8.334, 12.887], ["Si", 4.826, 1.23, 12.862], ["Si", 0.779, 3.586, 12.944], ["Si", 5.02, 5.943, 12.987], ["Ti", 2.082, 1.193, 12.849], ["Ti", 6.282, 3.538, 12.943], ["Ti", 2.251, 5.946, 12.892], ["Ti", 6.49, 8.275, 12.859], ["Si", 2.98, 7.145, 10.77], ["Si", 6.843, 0.042, 10.758], ["Si", 2.812, 2.417, 10.759], ["Si", 6.997, 4.773, 10.8], ["Si", 1.71, 9.431, 10.756], ["Si", 5.585, 2.347, 10.774], ["Si", 1.543, 4.689, 10.79], ["Si", 5.737, 7.048, 10.772], ["Ti", 4.117, 0.005, 10.763], ["Ti", 0.087, 2.376, 10.778], ["Ti", 4.275, 4.741, 10.817], ["Ti", 8.461, 7.089, 10.789], ["Mo", 6.535, 9.197, 17.187], ["Mo", 8.151, 2.047, 17.134], ["Mo", 0.571, 4.665, 17.29], ["Mo", 0.652, 7.267, 17.147], ["Mo", 2.091, 0.505, 17.252], ["Mo", 3.417, 4.767, 17.388], ["Mo", 4.407, 7.388, 17.0], ["Mo", 4.072, 2.15, 17.084], ["Mo", 6.098, 3.893, 17.361], ["Mo", 5.095, 5.826, 19.438], ["Mo", 5.806, 8.429, 19.555], ["Mo", 6.429, 1.662, 19.448], ["Mo", 7.359, 4.137, 19.623], ["Mo", 8.097, 6.61, 19.696], ["Mo", 0.592, 9.389, 19.458], ["Mo", 1.349, 2.505, 19.379], ["Mo", 2.113, 5.088, 19.625], ["Mo", 2.773, 7.616, 19.322], ["Mo", 3.444, 0.781, 19.59], ["Mo", 4.313, 3.307, 19.688], ["Mo", 3.572, 5.476, 21.776], ["Mo", 4.349, 8.025, 21.728], ["Mo", 4.926, 1.12, 21.765], ["Mo", 5.765, 3.725, 21.786], ["Mo", 6.555, 6.322, 21.762], ["Mo", 7.406, 8.913, 21.757], ["Mo", 7.948, 1.995, 21.738], ["Mo", 0.572, 4.556, 21.801], ["Mo", 1.369, 7.2, 21.739], ["Mo", 1.869, 0.301, 21.706], ["Mo", 2.722, 2.874, 21.767], ["N", 7.563, 8.056, 18.422], ["N", 4.587, 9.293, 17.929], ["N", 2.468, 7.984, 17.112], ["N", 1.984, 2.958, 17.303], ["N", 5.41, 5.746, 17.353], ["N", 6.124, 1.718, 17.269]]}, "run_times": ["r²SCAN relaxation of a bulk crystal, in our DFT code, 2 runs (1 to 6 atoms): 5 to 27 s each on 8 vCPUs (AMD EPYC).", "r²SCAN relaxation of the bulk crystals on their common plane lattice, in our DFT code (6 atoms): 79 s on 16 vCPUs (AMD EPYC 9755).", "search for the stack's forms with the learned potentials PET-MAD-XS and PET-MAD, 10 runs (119 to 121 atoms): 1,425 to 5,493 s each on 16 vCPUs (AMD EPYC).", "r²SCAN relaxation of the stack, in our DFT code, 13 runs (118 to 121 atoms): 478 to 1,424 s each on 16 vCPUs (AMD EPYC, Intel Xeon, Intel Xeon 6975P-C).", "r²SCAN single point of a strained bulk crystal, in our DFT code (1 atoms): 38 s on 16 vCPUs (AMD EPYC).", "r²SCAN single point, in our DFT code, 2 runs (119 atoms): 872 to 1,933 s each on 32 vCPUs (AMD EPYC).", "r²SCAN single point, in our DFT code (119 atoms): 94 s on one H100.", "search for the weakest cut with the learned potentials PET-MAD-XS and PET-MAD, 2 runs (119 atoms): 625 to 975 s each on 16 vCPUs (AMD EPYC).", "r²SCAN relaxation of one of the parted halves, in our DFT code, 12 runs (49 to 70 atoms): 71 to 404 s each on 16 vCPUs (AMD EPYC, Intel Xeon).", "r²SCAN single point, in our DFT code, 2 runs (59 to 60 atoms): 511 to 2,266 s each on 16 vCPUs (AMD EPYC, Intel Xeon).", "PBEsol relaxation of a bulk crystal, in our DFT code (6 atoms): 28 s on 16 vCPUs (AMD EPYC).", "PBEsol relaxation of a bulk crystal, in our DFT code (1 atoms): 5 s on 8 vCPUs (AMD EPYC).", "PBEsol single point, in our DFT code, 2 runs (59 to 60 atoms): 383 to 408 s each on 16 vCPUs (AMD EPYC, Intel Xeon).", "RPBE relaxation of a bulk crystal, in our DFT code (6 atoms): 38 s on 16 vCPUs (AMD EPYC).", "RPBE relaxation of a bulk crystal, in our DFT code (1 atoms): 5 s on 8 vCPUs (AMD EPYC).", "RPBE single point, in our DFT code, 2 runs (59 to 60 atoms): 210 to 535 s each on 16 vCPUs (AMD EPYC, Intel Xeon).", "PBEsol single point, in our DFT code (119 atoms): 35 s on one H100.", "RPBE single point, in our DFT code (119 atoms): 725 s on 32 vCPUs (AMD EPYC).", "r²SCAN transmission in our DFT code, 3 runs (234 atoms): 122 to 126 s each on one H100.", "PBEsol transmission in our DFT code (234 atoms): 140 s on one H100.", "LAK transmission in our DFT code (234 atoms): 157 s on one H100."]}